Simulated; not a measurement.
{"formula": "CaV2(HPO4)(PO4)2", "space_group": "P2_1/c", "property": "electric field gradients and quadrupole couplings", "method": {"name": "r²SCAN+U (U = 1 eV on V)", "program": "dft", "known_error": "In our tests on 74 crystals, none a known magnet or with a U, 83 quadrupole couplings lay typically 10% from the measured ones, but small ones can be far off, and in four salts with nearly degenerate d orbitals Fe's Mössbauer splittings were mostly 1.6 to 3 times too large."}, "notes": ["The gradients are for atoms at rest. Vzz is the tensor's principal value of largest size. A coupling is the size of eQVzz/h, for the isotope's tabulated quadrupole moment Q (Stone, IAEA, INDC(NDS)-0833, 2021). A site's number counts its element's sites in the structure's order.", "The gradients are those of the magnetic state, whose order, uneven filling of the orbitals or slight distortion can give a site a gradient or an asymmetry that the structure's symmetry forbids. Where it makes a site's atoms differ, the largest is given. An NQR line leaves out the hyperfine field of that order, which would split it.", "Our tests had no ²H. Where water or a CH₃, NH₃ or NH₄ group turns, a measured coupling is an average, and can be far smaller.", "The remaining notes are on the crystal's structure and ground state.", "In our tests on oxides, the gap in r²SCAN with a U missed measured ones by 0.5 eV on average, and was about as often too wide as too narrow.", "r²SCAN+U can choose the wrong magnetic order, or give one to a crystal that really has none."], "caution": "Some of these results are doubtful; see the notes after them.", "values": {"sites": {"Ca": {"Vzz_1e21_V_per_m2": 2.54, "asymmetry": 0.25, "isotope": "43Ca", "quadrupole_coupling_size_MHz": 2.5, "highest_NQR_line_MHz": 0.533}, "V1": {"Vzz_1e21_V_per_m2": -6.91, "asymmetry": 0.55, "Vzz_axis": "at 84° to its shortest bond (to O)", "isotope": "51V", "quadrupole_coupling_size_MHz": 8.69, "highest_NQR_line_MHz": 1.8}, "V2": {"Vzz_1e21_V_per_m2": -9.53, "asymmetry": 0.37, "Vzz_axis": "towards a neighbouring O", "isotope": "51V", "quadrupole_coupling_size_MHz": 12.0, "highest_NQR_line_MHz": 2.53}, "H": {"Vzz_1e21_V_per_m2": 2.57, "asymmetry": 0.19, "isotope": "2H", "quadrupole_coupling_size_MHz": 0.178, "highest_NQR_line_MHz": 0.141}, "P1": {"Vzz_1e21_V_per_m2": 1.77, "asymmetry": 0.06}, "P2": {"Vzz_1e21_V_per_m2": -1.92, "asymmetry": 0.91}, "P3": {"Vzz_1e21_V_per_m2": 2.93, "asymmetry": 0.93}, "O1": {"Vzz_1e21_V_per_m2": 9.78, "asymmetry": 0.28, "isotope": "17O", "quadrupole_coupling_size_MHz": 6.05, "highest_NQR_line_MHz": 1.79}, "O2": {"Vzz_1e21_V_per_m2": 9.13, "asymmetry": 0.16, "isotope": "17O", "quadrupole_coupling_size_MHz": 5.65, "highest_NQR_line_MHz": 1.69}, "O3": {"Vzz_1e21_V_per_m2": 8.65, "asymmetry": 0.35, "isotope": "17O", "quadrupole_coupling_size_MHz": 5.35, "highest_NQR_line_MHz": 1.57}, "O4": {"Vzz_1e21_V_per_m2": 9.89, "asymmetry": 0.13, "isotope": "17O", "quadrupole_coupling_size_MHz": 6.12, "highest_NQR_line_MHz": 1.83}, "O5": {"Vzz_1e21_V_per_m2": 9.88, "asymmetry": 0.38, "isotope": "17O", "quadrupole_coupling_size_MHz": 6.12, "highest_NQR_line_MHz": 1.79}, "O6": {"Vzz_1e21_V_per_m2": 8.69, "asymmetry": 0.37, "isotope": "17O", "quadrupole_coupling_size_MHz": 5.38, "highest_NQR_line_MHz": 1.57}, "O7": {"Vzz_1e21_V_per_m2": 8.88, "asymmetry": 0.24, "isotope": "17O", "quadrupole_coupling_size_MHz": 5.5, "highest_NQR_line_MHz": 1.63}, "O8": {"Vzz_1e21_V_per_m2": 9.41, "asymmetry": 0.63, "isotope": "17O", "quadrupole_coupling_size_MHz": 5.82, "highest_NQR_line_MHz": 1.64}, "O9": {"Vzz_1e21_V_per_m2": 9.47, "asymmetry": 0.59, "isotope": "17O", "quadrupole_coupling_size_MHz": 5.86, "highest_NQR_line_MHz": 1.66}, "O10": {"Vzz_1e21_V_per_m2": 9.44, "asymmetry": 0.07, "isotope": "17O", "quadrupole_coupling_size_MHz": 5.84, "highest_NQR_line_MHz": 1.75}, "O11": {"Vzz_1e21_V_per_m2": 8.68, "asymmetry": 0.42, "isotope": "17O", "quadrupole_coupling_size_MHz": 5.37, "highest_NQR_line_MHz": 1.56}, "O12": {"Vzz_1e21_V_per_m2": -11.0, "asymmetry": 0.85, "isotope": "17O", "quadrupole_coupling_size_MHz": 6.8, "highest_NQR_line_MHz": 1.84}}}, "structure": {"cell": {"a": 6.353, "b": 20.133, "c": 8.951, "beta": 133.67}, "sites": [["Ca", "4e", 0.2095, 0.0785, 0.064], ["V", "4e", 0.336, 0.0973, 0.7366], ["V", "4e", 0.345, 0.7093, 0.4079], ["H", "4e", 0.3292, 0.0672, 0.4166], ["P", "4e", 0.1435, 0.2488, 0.0848], ["P", "4e", 0.1637, 0.5496, 0.2832], ["P", "4e", 0.2931, 0.6231, 0.88], ["O", "4e", 0.0149, 0.1052, 0.7235], ["O", "4e", 0.0083, 0.7029, 0.3775], ["O", "4e", 0.0497, 0.5208, 0.3727], ["O", "4e", 0.0766, 0.7102, 0.1097], ["O", "4e", 0.0928, 0.0788, 0.4293], ["O", "4e", 0.3189, 0.6022, 0.727], ["O", "4e", 0.3225, 0.2017, 0.0726], ["O", "4e", 0.3397, 0.5001, 0.2743], ["O", "4e", 0.3536, 0.1995, 0.7657], ["O", "4e", 0.3783, 0.6934, 0.949], ["O", "4e", 0.3922, 0.6055, 0.4333], ["O", "4e", 0.5054, 0.5757, 0.0737]], "relaxed_in": "r²SCAN+U (U = 1 eV on V)", "starting_structure": "a calculated one from the Materials Project"}, "ground_state": {"method": "r²SCAN+U", "program": "dft", "energy_above_hull_meV_per_atom": 2, "magnetic_order": "antiferromagnetic"}, "notes_on_the_results": {"notes": ["By Löwdin's projections, V1's d orbitals hold 3.15 electrons, and dxy + dx²−y² − (dxz + dyz)/2 − dz² is −0.68, with z along the axis of Vzz; V2's d orbitals hold 3.16 electrons, and dxy + dx²−y² − (dxz + dyz)/2 − dz² is −0.72, with z along the axis of Vzz. These counts move charge from anions to cations, so they compare only between sites with like neighbours, and to about 0.03 electron. A positive imbalance makes Vzz more positive, but uneven p orbitals, which aren't counted, often outweigh it.", "Where the asymmetry is near 1, Vzz's sign and axis say little.", "The remaining notes are on the crystal's structure and ground state.", "The electrons with a U may settle in several states, and this is the lowest that a search found in this cell."]}, "run_times": {"this_property": ["r²SCAN+U single point with electric field gradients (76 atoms, 60 k-points, spin-polarised): 7.0 min on 16 vCPUs (AMD EPYC).", "r²SCAN+U single point (76 atoms, 60 k-points, spin-polarised): 8.4 min on 16 vCPUs (AMD EPYC).", "Together these used 4.1 vCPU-hours."]}}